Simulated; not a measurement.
{"formula": "Ba4N2ClF", "space_group": "R-3m", "property": "relaxed structure and formation energy", "method": {"name": "r²SCAN+rVV10", "program": "dft"}, "notes": ["A learned potential took the relaxation's first steps, and DFT finished it. No distortion of lower symmetry was looked for, except any that an order of spins or orbitals brings, so the crystal may be unstable against one.", "The hull is built from a list of measured and predicted phases of these elements, in the same method. Most of those were relaxed by a learned potential and then loosely by DFT, which in a few left the potential's cell as it was.", "A label such as Ba1 counts that element's sites, in the structure's order.", "The formation energy is relative to bcc Ba, N₂ molecules, Cl₂ molecules and F₂ molecules.", "Our list of phases has no other structure of this formula, so none was compared.", "The gap in r²SCAN+rVV10 is typically 20 to 30% too narrow, by our tests."], "values": {"formation_energy_eV_per_atom": -1.843, "energy_above_hull_meV_per_atom": 2, "cohesive_energy_eV_per_atom": 4.43, "band_gap_eV": 1.14, "gap_is_direct": true, "least_direct_gap_eV": 1.14, "density_g_per_cm3": 5.29, "volume_Å3_per_atom": 24.81, "magnetic_order": "none", "dimensions_of_bonding": 3, "is_polar": false, "nearest_neighbours_Å": {"Ba–N": 2.76, "Ba–F": 2.91, "Ba–Cl": 3.3}, "neighbours": {"Ba1": "3 N at 2.76 Å and 3 F at 2.91 Å [BaN₃F₃ octahedron, angles 87 to 94°]", "Ba2": "3 N at 2.76 Å and 3 Cl at 3.30 Å [BaN₃Cl₃ octahedron, angles 75 to 95°]", "N": "6 Ba at 2.76 Å", "Cl": "6 Ba at 3.30 Å", "F": "6 Ba at 2.91 Å"}, "shortest_distances_of_other_pairs_Å": {"Ba–Ba": 3.77}, "lowest_mixture_of_other_formulas": [{"formula": "Ba2NCl", "space_group": "R-3m", "share_of_atoms": 0.5, "formation_energy_eV_per_atom": -1.664, "structure_is_from": "the Materials Project"}, {"formula": "Ba2NF", "space_group": "R-3m", "share_of_atoms": 0.5, "formation_energy_eV_per_atom": -2.027, "structure_is_from": "the Materials Project"}], "energy_above_that_mixture_meV_per_atom": 2}, "structure": {"cell": {"a": 4.025, "c": 42.43}, "sites": [["Ba", "6c", 0, 0, 0.1253], ["Ba", "6c", 0, 0, 0.3886], ["N", "6c", 0, 0, 0.2431], ["Cl", "3a", 0, 0, 0], ["F", "3b", 0, 0, 0.5]], "relaxed_in": "r²SCAN+rVV10", "before_relaxation": {"source": "a calculated one, made by putting other elements into a structure from the Materials Project or the Crystallography Open Database and relaxing it with the learned potential PET-OMat", "space_group": "R-3m", "cell": {"a": 4.098, "c": 43.268}, "sites": [["Ba", "6c", 0, 0, 0.1243], ["Ba", "6c", 0, 0, 0.3882], ["N", "6c", 0, 0, 0.2437], ["Cl", "3a", 0, 0, 0], ["F", "3b", 0, 0, 0.5]]}}, "notes_on_the_results": {"notes": ["Through its 3 N and 3 F, Ba1 shares edges with 12 Ba, and corners with 6 Ba (Ba–N/F–Ba 180°). Through its 3 N and 3 Cl, Ba2 shares edges with 12 Ba, and corners with 6 Ba (Ba–N/Cl–Ba 180°).", "No moments survive from a start with parallel spins.", "The band gap is direct, at the zone-boundary point k = (0, 0.5, 1). Here k is in the reciprocal axes of the conventional cell."], "on_the_method": {"known_error": "On compounds with a large volume per atom in our tests, it missed measured formation enthalpies by 0.06 eV per atom and volumes by 1.7% on average. Its competing phases and elements may have used any of our builds. Put on one zero, their energies agreed within 0.13 meV per atom in nine of ten, but about one magnetic run in fifty ended in another state."}}, "run_times": {"relaxation_and_ground_state": ["r²SCAN+rVV10 single point, 2 runs (8 atoms): 9 s (200 k-points) and 12 s (64 k-points, spin-polarised) on 4 vCPUs (AMD EPYC).", "r²SCAN+rVV10 relaxation (8 atoms, 64 k-points, 5 steps): 11 s on 4 vCPUs (AMD EPYC).", "r²SCAN+rVV10 single point with band energies, 3 runs (8 atoms, 64 k-points): from 7 s (bands at 26 k-points) to 11 s (bands at 51 k-points) on 4 vCPUs, summing to 28 s.", "Together these used 4.0 vCPU-minutes."]}}